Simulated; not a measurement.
{"formula": "LuTa3O9", "space_group": "P2_1/m", "property": "Raman spectrum", "method": {"name": "harmonic modes at Γ, from force constants, Born charges and Raman tensors by perturbation theory in r²SCAN, with Placzek's formula for a powder's areas at 532 nm and 300 K, off resonance", "program": "The DFT code, with our own scripts for the modes, their symmetries and their areas", "known_error": "In our tests on 40 insulators, half of 110 measured Raman lines were met within 1.4%, and nine in ten within 7%; none of those crystals had an imaginary mode at Γ."}, "notes": ["Strongest means of largest area. Widths aren't calculated, and a narrow line may stand taller.", "Only a few kinds of bond are examined in naming a mode's motion, so it may also stretch others.", "Wavevectors q are in the reciprocal axes of the conventional cell.", "The values leave out spin–orbit coupling.", "The remaining notes are on the crystal's structure and ground state.", "In a wide-gap oxide of Ti, V, Nb, Ta, Mo or W, the gap in r²SCAN is typically 0 to 15% below the measured edge of absorption, by our tests."], "caution": "Some of these results are doubtful; see the notes after them.", "values": {"lines_allowed_by_symmetry": 36, "strongest_line_cm-1": null, "strongest_line_percent_of_area": null, "strongest_line_efficiency_1e-9_per_cm_per_sr": null, "total_efficiency_1e-9_per_cm_per_sr": null, "lines": [{"frequency_cm-1": 74, "symmetry": "Bg", "area_percent_of_strongest": null, "kinetic_energy_and_motion": "Ta 96%"}, {"frequency_cm-1": 92, "symmetry": "Ag", "area_percent_of_strongest": null, "kinetic_energy_and_motion": "Lu 87%"}, {"frequency_cm-1": 118, "symmetry": "Bg", "area_percent_of_strongest": null, "kinetic_energy_and_motion": "Lu 65%, Ta 30%"}, {"frequency_cm-1": 121, "symmetry": "Ag", "area_percent_of_strongest": null, "kinetic_energy_and_motion": "Lu 70%, Ta 25%"}, {"frequency_cm-1": 147, "symmetry": "Ag", "area_percent_of_strongest": null, "kinetic_energy_and_motion": "Ta 59%, Lu 27%"}, {"frequency_cm-1": 149, "symmetry": "Bg", "area_percent_of_strongest": null, "kinetic_energy_and_motion": "Ta 77%, Lu 18%"}, {"frequency_cm-1": 187, "symmetry": "Ag", "area_percent_of_strongest": null, "kinetic_energy_and_motion": "Ta 75%, O 21%"}, {"frequency_cm-1": 199, "symmetry": "Bg", "area_percent_of_strongest": null, "kinetic_energy_and_motion": "Ta 68%, O 18%"}, {"frequency_cm-1": 211, "symmetry": "Ag", "area_percent_of_strongest": null, "kinetic_energy_and_motion": "Ta 47%, O 46%"}, {"frequency_cm-1": 232, "symmetry": "Ag", "area_percent_of_strongest": null, "kinetic_energy_and_motion": "O 70%, Ta 27%"}, {"frequency_cm-1": 266, "symmetry": "Bg", "area_percent_of_strongest": null, "kinetic_energy_and_motion": "O 91%"}, {"frequency_cm-1": 278, "symmetry": "Ag", "area_percent_of_strongest": null, "kinetic_energy_and_motion": "O 93%"}, {"frequency_cm-1": 292, "symmetry": "Ag", "area_percent_of_strongest": null, "kinetic_energy_and_motion": "O 93%"}, {"frequency_cm-1": 293, "symmetry": "Bg", "area_percent_of_strongest": null, "kinetic_energy_and_motion": "O 97%"}, {"frequency_cm-1": 316, "symmetry": "Ag", "area_percent_of_strongest": null, "kinetic_energy_and_motion": "O 96%"}, {"frequency_cm-1": 338, "symmetry": "Bg", "area_percent_of_strongest": null, "kinetic_energy_and_motion": "O 98%"}, {"frequency_cm-1": 365, "symmetry": "Ag", "area_percent_of_strongest": null, "kinetic_energy_and_motion": "O 90%"}, {"frequency_cm-1": 375, "symmetry": "Ag", "area_percent_of_strongest": null, "kinetic_energy_and_motion": "O 91%"}, {"frequency_cm-1": 376, "symmetry": "Bg", "area_percent_of_strongest": null, "kinetic_energy_and_motion": "O 94%"}, {"frequency_cm-1": 395, "symmetry": "Ag", "area_percent_of_strongest": null, "kinetic_energy_and_motion": "O 97%"}, {"frequency_cm-1": 412, "symmetry": "Ag", "area_percent_of_strongest": null, "kinetic_energy_and_motion": "O 96%"}, {"frequency_cm-1": 429, "symmetry": "Bg", "area_percent_of_strongest": null, "kinetic_energy_and_motion": "O 96%"}, {"frequency_cm-1": 439, "symmetry": "Ag", "area_percent_of_strongest": null, "kinetic_energy_and_motion": "O 98%"}, {"frequency_cm-1": 447, "symmetry": "Bg", "area_percent_of_strongest": null, "kinetic_energy_and_motion": "O 99%; stretches Ta–O"}, {"frequency_cm-1": 471, "symmetry": "Ag", "area_percent_of_strongest": null, "kinetic_energy_and_motion": "O 99%; stretches Ta–O"}, {"frequency_cm-1": 490, "symmetry": "Ag", "area_percent_of_strongest": null, "kinetic_energy_and_motion": "O 99%"}, {"frequency_cm-1": 511, "symmetry": "Ag", "area_percent_of_strongest": null, "kinetic_energy_and_motion": "O 98%"}, {"frequency_cm-1": 551, "symmetry": "Bg", "area_percent_of_strongest": null, "kinetic_energy_and_motion": "O 99%; stretches Ta–O"}, {"frequency_cm-1": 611, "symmetry": "Bg", "area_percent_of_strongest": null, "kinetic_energy_and_motion": "O 99%; stretches Ta–O"}, {"frequency_cm-1": 617, "symmetry": "Bg", "area_percent_of_strongest": null, "kinetic_energy_and_motion": "O 99%; stretches Ta–O"}, {"frequency_cm-1": 651, "symmetry": "Ag", "area_percent_of_strongest": null, "kinetic_energy_and_motion": "O 98%; stretches Ta–O"}, {"frequency_cm-1": 664, "symmetry": "Ag", "area_percent_of_strongest": null, "kinetic_energy_and_motion": "O 97%; stretches Ta–O"}, {"frequency_cm-1": 705, "symmetry": "Bg", "area_percent_of_strongest": null, "kinetic_energy_and_motion": "O 97%; stretches Ta–O"}, {"frequency_cm-1": 863, "symmetry": "Bg", "area_percent_of_strongest": null, "kinetic_energy_and_motion": "O 100%; stretches Ta–O"}, {"frequency_cm-1": 939, "symmetry": "Ag", "area_percent_of_strongest": null, "kinetic_energy_and_motion": "O 97%; stretches Ta–O"}, {"frequency_cm-1": 960, "symmetry": "Bg", "area_percent_of_strongest": null, "kinetic_energy_and_motion": "O 99%; stretches Ta–O"}], "optical_modes_by_where_symmetry_allows_them": {"Raman": "20Ag + 16Bg", "infrared": "18Au + 21Bu"}, "mean_electronic_permittivity": 4.91}, "structure": {"cell": {"a": 5.192, "b": 7.406, "c": 8.219, "beta": 92.52}, "sites": [["Lu", "2e", 0.0325, 0.25, 0.4344], ["Ta", "2a", 0, 0, 0], ["Ta", "4f", 0.4715, 0.0079, 0.6968], ["O", "2e", 0.1049, 0.25, 0.9771], ["O", "2e", 0.3269, 0.25, 0.651], ["O", "2e", 0.4158, 0.25, 0.313], ["O", "4f", 0.1443, 0.5673, 0.7829], ["O", "4f", 0.2557, 0.5461, 0.4669], ["O", "4f", 0.3292, 0.5588, 0.1187]], "relaxed_in": "r²SCAN", "starting_structure": "a calculated one from the Materials Project"}, "ground_state": {"method": "r²SCAN", "program": "dft", "energy_above_hull_meV_per_atom": 5, "magnetic_order": "none"}, "notes_on_the_results": {"notes": ["By the unsettled areas, the line of largest area, at 651 cm⁻¹ and of symmetry Ag, has an efficiency of 147 × 10⁻⁹ per cm and steradian, and 14% of the area of all the lines. Together, they have 1084 × 10⁻⁹ per cm and steradian.", "The line at 74 cm⁻¹ is 72% as strong as the strongest, so the calculation's error could make them change places.", "No strongest line or area counts as a value, since the structure is unstable as calculated.", "In the vibration at 651 cm⁻¹, with the largest move of an atom taken as 0.1 Å, the first-order changes of length include −0.09 to +0.10 Å for Ta–O (1.84 to 2.19 Å long, and changing most at 2.03) and −0.06 to +0.01 Å for Lu–O (2.26 to 2.49 Å long, and changing most at 2.30).", "For the three strongest lines by the unsettled areas, the sites with at least 15% of the kinetic energy are: O4 (54%) and O5 (29%) in the Ag line at 651 cm⁻¹; Ta2 (96%) in the Bg line at 74 cm⁻¹; O6 (77%) and O4 (19%) in the Ag line at 939 cm⁻¹. An element's sites are numbered in the structure's order.", "An imaginary frequency means that in r²SCAN the crystal would distort along that vibration. Moving the atoms along the vibration at 28i cm⁻¹ would lower the space group to P2_1.", "An imaginary mode, Au at 28i cm⁻¹, isn't Raman-active, and so isn't among the lines.", "Its harmonic spectrum, by frozen waves, has a mode of 28i cm⁻¹ at q = (1/2, 0, 1/2), so the crystal may distort at 0 K, and all of this is for the undistorted structure.", "The remaining notes are on the crystal's structure and ground state.", "Learned potentials relaxed some other structures of this formula and put them higher, and DFT didn't calculate them, so one may still be lower."]}, "run_times": {"this_property": ["r²SCAN DFPT Γ-point phonons, permittivity and Born charges with their ground state (26 atoms, 36 k-points, further k-points of its own for the field's response): 1.8 min on 16 vCPUs (AMD EPYC).", "r²SCAN DFPT Γ-point phonons with their ground state (26 atoms, 112 k-points): 3.0 min on 16 vCPUs (AMD EPYC).", "r²SCAN DFPT Raman tensors and χ⁽²⁾ with their ground state (26 atoms, 18 k-points, 96-point k-mesh for the density and further k-points of its own for the field's response): 3.3 min on 16 vCPUs (AMD EPYC).", "Together these used 2.2 vCPU-hours."]}}